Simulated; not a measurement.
{"step": "Ga–O + H₂O → Ga–OH + H–O", "site": "one of the stack's own Ga–O bonds", "place": "0.0 Å into the β-Ga₂O₃ from interface 1, β-Ga₂O₃(-201) under amorphous SiO₂", "stack": "amorphous SiO₂ on β-Ga₂O₃(-201)", "series": ["the reactions of one bond (at Ga58–O185, one of the stack's own Ga–O bonds) in a stack of amorphous SiO₂ on β-Ga₂O₃(-201), by the reagent", "the step X–Y + H₂O → X–OH + H–Y (X and Y are the bond's own atoms), at the bonds of one interface in a stack of amorphous SiO₂ on β-Ga₂O₃(-201), at interface 1, β-Ga₂O₃(-201) under amorphous SiO₂"], "model": "The clean cell has 249 atoms and is 10.6 × 10.6 Å in the plane. It repeats 14 Å of β-Ga₂O₃ and 13 Å of amorphous SiO₂, with no vacuum. The periodic stack has 14 Å of β-Ga₂O₃(-201), at its own lattice, and 13 Å of amorphous SiO₂, with two abrupt interfaces and no hydrogen. The glass was melted and quenched between the crystal's faces, with springs to keep the crystal whole, on the learned potential NEP89, and then annealed on the learned potential PET-MAD, while a restraint kept the layers from polarising along the normal. This one was chosen from 8 that r²SCAN relaxed, by their energies, gaps, built-in fields and odd coordinations. r²SCAN aged it by keeping whichever of 210 local disturbances lowered it, and relaxed its atoms and its period. In r²SCAN its highest filled orbital is a tail state, mostly on one O atom. It is one model of many possible local structures. In HSE06 the clean stack has filled states on O up to 0.4 eV over the crystal's valence edge, which can take a hole from a defect.", "method": "Plane-wave PAW DFT in our DFT code, with waves that fade out about a cutoff of 510 eV and end at 561, the one k-point (¼, ¼, ¼) and 0.01 eV of Gaussian smearing. A model of springs sketched routes for this step, with its possible partners and the sides from which they meet. PET-MAD and another learned potential followed those, and proposed 2 routes. The meta-GGA r²SCAN took a single point at each one's top, and relaxed the ends of each, with all atoms free in a fixed lattice. It ran a climbing-image nudged elastic band of five inner images on 1 of them. The screened hybrid HSE06 then relaxed that route's ends and band again. The values in the double range-separated hybrid HISS are single points on HSE06's structures. The values in r²SCAN+rVV10 and the GGA RPBE are single points on r²SCAN's structures. The periodic images of each stage's fitted dipole are removed by this study's own model of layered dielectrics. Every functional's start, top and end were solved with a search for lower electronic states. This is one step at one site of one model, and another mechanism can be lower. The energies have no vibrations, tunnelling or temperature.", "known_errors": "Against 10 measured activation energies of H₂'s reaction with dangling bonds and of the H's loss, with zero-point terms, HSE06 was 0.35 eV off on average (16% of their size). That missed our marks, but beat predicting no change between like cases. The others' mean misses were: HISS 0.36 eV (17%), r²SCAN 0.39 eV (18%). At the Si and Ge of a channel, its barriers counted from H₂ in the gas were on average 0.33 eV too low (21%), and its energies to free an H atom 0.48 eV too high (18%). Some of the measured barriers count from H₂ dissolved in the oxide, which could move that first error by 0.1 eV (6%) either way. Those are all in Si, SiGe, SiC or SiO₂, and no other material's, passivant's or step's energy was checked. In 162 cases drawn at random, a wider search from another seed found a top over 0.1 eV lower in r²SCAN for 11, by up to 1.05 eV (65% of its barrier). In 124 cases, VASP's r²SCAN barrier on the same structures differed by 0.01 eV on average (0.9%).", "notes": ["In HSE06 and r²SCAN the step between the relaxed ends differs from its name, as Si181–O250 also forms.", "In HSE06 and r²SCAN no part of the molecule ends on the bond's own Ga58."], "conventions": "The reaction energy is the end's less the start's. Each is this route's own local minimum, with the reactants or the products side by side, and their lowest form can lie well under it. Atoms keep their numbers in the clean stack, but for added ones and the site's own H, which follow those, and z runs across the layers. Each near atom is given in one periodic image, so a bond may cross the cell's edge. An IAO charge is an atom's charge in our DFT code's intrinsic atomic orbitals.", "bonds_in_HSE06": {"broken": ["Ga57–O185", "O250–H252"], "formed": ["Si181–O250", "O185–H252"]}, "barrier_eV": {"HSE06": 0.34, "HISS": 0.21, "r²SCAN": 0.39, "r²SCAN+rVV10": 0.41, "RPBE": 0.73}, "reverse_barrier_eV": {"HSE06": 0.81, "HISS": 0.82, "r²SCAN": 0.81, "r²SCAN+rVV10": 0.81, "RPBE": 0.92}, "reaction_energy_eV": {"HSE06": -0.48, "HISS": -0.61, "r²SCAN": -0.42, "r²SCAN+rVV10": -0.4, "RPBE": -0.18}, "eV over the neutral site alone and H₂O in the gas": {"start": {"HSE06": -0.1, "HISS": -0.19, "r²SCAN": -0.36, "r²SCAN+rVV10": -0.61, "RPBE": 0.44}, "top": {"HSE06": 0.23, "HISS": 0.02, "r²SCAN": 0.02, "r²SCAN+rVV10": -0.2, "RPBE": 1.18}, "end": {"HSE06": -0.58, "HISS": -0.8, "r²SCAN": -0.78, "r²SCAN+rVV10": -1.01, "RPBE": 0.26}}, "agreement_of_the_functionals": {"spread_of_the_barrier": "0.52 eV, or 153% of HSE06's barrier", "all_give_the_reaction_energy_one_sign": true}, "paths": {"HSE06": {"distance_along_it_angstrom": [0.0, 1.11, 2.5, 3.72, 4.72, 5.85, 6.81], "uncorrected_energy_eV": [0.0, 0.12, 0.17, 0.34, 0.12, -0.37, -0.47], "lengths_angstrom": {"Ga57–O185": [1.96, 1.99, 2.08, 2.49, 2.75, 2.66, 2.61], "Ga58–O185": [2.15, 2.12, 2.08, 2.01, 2.14, 2.35, 2.41], "Ga58–O250": [3.48, 3.42, 3.35, 3.25, 3.25, 3.7, 3.67], "Si181–O250": [3.07, 2.8, 2.59, 2.61, 2.65, 1.89, 1.83], "O185–H252": [3.39, 2.92, 2.37, 1.78, 1.1, 0.97, 0.97], "O250–H252": [0.96, 0.96, 0.99, 0.99, 1.3, 2.29, 2.59]}}, "r²SCAN": {"distance_along_it_angstrom": [0.0, 1.32, 2.43, 3.7, 4.68, 5.62, 6.64], "uncorrected_energy_eV": [0.0, 0.15, 0.2, 0.39, 0.12, -0.28, -0.41], "lengths_angstrom": {"Ga57–O185": [1.96, 1.99, 2.07, 2.51, 2.75, 2.68, 2.57], "Ga58–O185": [2.15, 2.12, 2.09, 2.02, 2.16, 2.32, 2.4], "Ga58–O250": [3.47, 3.39, 3.35, 3.25, 3.29, 3.65, 3.66], "Si181–O250": [3.06, 2.77, 2.59, 2.6, 2.57, 1.92, 1.84], "O185–H252": [3.37, 2.79, 2.37, 1.76, 1.05, 0.97, 0.98], "O250–H252": [0.97, 0.97, 1.0, 1.0, 1.42, 2.18, 2.58]}}}, "hydrogen's_vibrations_in_r²SCAN": {"moving_atoms_with_all_others_held": ["H252"], "harmonic_modes_per_cm": {"start": [549, 1126, 3598], "top": [703, 1246, 3080], "end": [603, 1041, 3398]}, "note": "The top's unstable mode needs atoms that are held here, so it isn't among these, and the top's zero-point term keeps a mode too many.", "zero_point_energy_to_add_eV": {"barrier": {"H": -0.015, "D": -0.011}, "reverse_barrier": {"H": -0.001, "D": -0.001}, "reaction_energy": {"H": -0.014, "D": -0.01}}}, "rates": {"about": "Estimates as (kT/h) exp(−barrier/kT), with any zero-point term above, and with no entropy or tunnelling. They are for atoms that already lie as at that end, so the supply of a reactant isn't in them. A barrier under 0.15 eV has none, nor has a path with no top between its ends, or an end that is held or that lies over a dip. The isotope ratio is from the harmonic partition functions of the modes above. An error of 0.1 eV is a factor of 18 at 125 °C, and of 6 at 400 °C.", "forward at 125 °C": {"log10_per_second": {"HSE06": 8.8, "HISS": 10.5, "r²SCAN": 8.2, "r²SCAN+rVV10": 7.9, "RPBE": 3.9}, "spread_in_decades": 6.6, "rate_over_that_with_D_for_every_moving_H": 1.2}, "forward at 400 °C": {"log10_per_second": {"HSE06": 10.7, "HISS": 11.7, "r²SCAN": 10.3, "r²SCAN+rVV10": 10.2, "RPBE": 7.8}, "spread_in_decades": 3.9, "rate_over_that_with_D_for_every_moving_H": 1.1}, "reverse at 125 °C": {"log10_per_second": {"HSE06": 2.7, "HISS": 2.6, "r²SCAN": 2.7, "r²SCAN+rVV10": 2.7, "RPBE": 1.3}, "spread_in_decades": 1.4, "rate_over_that_with_D_for_every_moving_H": 1.0}, "reverse at 400 °C": {"log10_per_second": {"HSE06": 7.1, "HISS": 7.0, "r²SCAN": 7.1, "r²SCAN+rVV10": 7.1, "RPBE": 6.3}, "spread_in_decades": 0.8, "rate_over_that_with_D_for_every_moving_H": 1.0}}, "electrons_in_HSE06": {"gap of β-Ga₂O₃, eV": 4.19, "start": {"iao_charges": {"O250": -0.69, "H251": 0.39, "H252": 0.39, "Ga58": 1.15, "O185": -0.83}}, "top": {"iao_charges": {"O250": -0.63, "H251": 0.43, "H252": 0.42, "Ga58": 1.15, "O185": -0.9}, "localised orbitals over the valence edge of β-Ga₂O₃": [{"eV": 0.09, "spin": "both", "filling": 1.0, "largest_shares": {"O185": 0.26, "O203": 0.14, "O149": 0.11, "O132": 0.08}}, {"eV": 0.24, "spin": "both", "filling": 1.0, "largest_shares": {"O138": 0.32, "O185": 0.25, "O95": 0.08, "O123": 0.07}}]}, "end": {"iao_charges": {"O250": -0.73, "H251": 0.41, "H252": 0.41, "Ga58": 1.16, "O185": -0.78}}}, "ends_in_HSE06": {"start": [{"atom": "O250", "bonds_angstrom": {"H252": 0.964, "H251": 0.989, "Ga57": 2.238}, "bond_angles_degrees": [99.2, 105.8, 123.9]}, {"atom": "H251", "bonds_angstrom": {"O250": 0.989}}, {"atom": "H252", "bonds_angstrom": {"O250": 0.964}}, {"atom": "Ga58", "bonds_angstrom": {"O203": 1.825, "O145": 1.837, "O138": 1.864, "O149": 1.903, "O185": 2.145}}, {"atom": "O185", "bonds_angstrom": {"Si152": 1.64, "Ga57": 1.956, "Ga58": 2.145}, "bond_angles_degrees": [86.0, 118.0, 129.2]}], "end": [{"atom": "O250", "bonds_angstrom": {"H251": 0.96, "Si181": 1.835, "Ga57": 1.849}, "bond_angles_degrees": [108.5, 109.2, 133.8]}, {"atom": "H251", "bonds_angstrom": {"O250": 0.96}}, {"atom": "H252", "bonds_angstrom": {"O185": 0.974}}, {"atom": "Ga58", "bonds_angstrom": {"O203": 1.816, "O145": 1.826, "O138": 1.856, "O149": 1.864}, "bond_angles_degrees": [93.4, 101.3, 106.5, 108.0, 120.8, 122.8]}, {"atom": "O185", "bonds_angstrom": {"H252": 0.974, "Si152": 1.662}, "bond_angles_degrees": [115.7]}]}, "near_atoms_in_HSE06_angstrom": {"start": {"H252": [-1.87, 1.41, -0.09], "O250": [-1.16, 1.78, -0.62], "H251": [-1.6, 2.34, -1.31], "O185": [0.13, -1.16, -1.01], "O198": [-0.77, -0.46, 1.64], "Ga57": [0.17, 0.56, -1.94], "O205": [0.09, 2.01, 1.63], "Si171": [-2.29, -0.93, 1.25], "Ga58": [-1.82, -1.41, -1.86], "Si169": [-0.41, 0.79, 2.59], "O203": [-2.37, -1.67, -0.14], "O145": [-1.47, 0.2, -2.68], "O245": [2.37, 1.96, 0.14], "Si152": [1.18, -2.42, -1.12], "Si181": [1.26, 2.87, 0.93], "O246": [2.54, -1.76, -0.48], "O132": [1.41, -0.33, -3.03], "O144": [0.63, 2.33, -2.36], "O196": [-3.2, 0.44, 1.32], "O227": [0.77, 4.11, 0.0], "O138": [-0.82, -2.59, -2.89], "O235": [0.6, -3.76, -0.37], "O129": [1.77, -3.05, -2.58], "Ga52": [0.76, -1.94, -3.89], "O149": [-3.56, -1.77, -2.54], "Ga48": [-2.53, 1.38, -3.73], "O125": [-2.08, 3.08, -2.78], "Ga47": [-0.42, 3.37, -3.65], "Ga59": [-4.1, -3.38, -1.98]}, "top, those over 0.1 Å from the start": {"H252": [0.0, 0.0, 0.0], "O250": [0.01, 0.92, -0.37], "H251": [-0.86, 1.31, -0.2], "O185": [0.1, -1.48, -0.99], "O198": [-0.87, -0.4, 1.71], "Ga57": [0.25, 0.67, -2.24], "O205": [-0.04, 2.09, 1.79], "Si171": [-2.39, -0.89, 1.31], "Ga58": [-1.74, -1.42, -1.8], "Si169": [-0.51, 0.83, 2.71], "O203": [-2.43, -1.56, -0.11], "O145": [-1.49, 0.28, -2.53], "O245": [2.37, 1.9, 0.28], "Si152": [1.22, -2.62, -1.11], "Si181": [1.21, 2.8, 0.99], "O246": [2.56, -1.88, -0.5], "O144": [0.64, 2.44, -2.46], "O196": [-3.33, 0.45, 1.45], "O227": [0.67, 3.93, -0.03], "O138": [-0.85, -2.56, -3.01], "O235": [0.72, -4.0, -0.39], "Ga47": [-0.47, 3.47, -3.63]}, "end, those over 0.1 Å from the start": {"H252": [0.16, -1.22, 0.16], "O250": [0.12, 1.34, -0.27], "H251": [-0.81, 1.38, -0.06], "O185": [0.27, -1.49, -0.77], "Ga57": [0.32, 0.79, -2.03], "O205": [-0.19, 2.03, 1.89], "Si171": [-2.38, -0.99, 1.27], "Ga58": [-1.86, -1.31, -1.88], "Si169": [-0.55, 0.7, 2.72], "O145": [-1.41, 0.38, -2.41], "O245": [2.4, 1.82, 0.15], "Si152": [1.37, -2.7, -1.04], "Si181": [1.02, 2.53, 0.8], "O246": [2.71, -1.98, -0.45], "O132": [1.47, -0.33, -2.88], "O144": [0.7, 2.49, -2.57], "O196": [-3.33, 0.33, 1.42], "O227": [0.65, 3.88, -0.08], "O138": [-0.79, -2.47, -2.86], "O235": [0.79, -4.04, -0.35], "Ga48": [-2.49, 1.49, -3.64], "O125": [-2.08, 3.2, -2.79], "Ga47": [-0.44, 3.52, -3.65], "Ga59": [-4.1, -3.29, -1.92]}}, "other_routes_in_r²SCAN": ["Its end relaxed to quite another structure."], "run_times": ["r²SCAN relaxation in our DFT code (249 atoms): 51 s on 16 vCPUs (AMD EPYC).", "r²SCAN single point with a search for lower states in our DFT code, 4 runs (249 to 252 atoms): 101 to 474 s each on 16 vCPUs (AMD EPYC, Intel Xeon, Intel Xeon 6975P-C).", "sketches of the reaction's routes from a model of springs: 6 s on 2 vCPUs (AMD EPYC).", "searches for saddles and their ends with a learned potential, and not DFT (252 atoms): 50 s on one shared H100.", "r²SCAN single point in our DFT code, 2 runs (252 atoms): 48 s each on 16 vCPUs (AMD EPYC).", "r²SCAN relaxation of a reaction's end in our DFT code, 4 runs (252 atoms): 74 to 227 s each on 16 vCPUs (AMD EPYC, Intel Xeon).", "search of the reaction's routes with the learned potential PET-MAD (252 atoms): 577 s on 16 vCPUs (AMD EPYC).", "r²SCAN elastic band in our DFT code (252 atoms): 1,535 s on 16 vCPUs (Intel Xeon).", "HSE06 relaxation in our DFT code (249 atoms): 293 s on 16 vCPUs (AMD EPYC).", "HSE06 single point with a search for lower states in our DFT code (249 atoms): 37 s on one H200.", "HSE06 relaxation of a reaction's end in our DFT code, 2 runs (252 atoms): 410 to 619 s each on 16 vCPUs (AMD EPYC, AMD EPYC 9755).", "HSE06 elastic band in our DFT code (252 atoms): 3,713 s on 32 vCPUs (AMD EPYC 9755).", "HSE06 single point with a search for lower states in our DFT code, 3 runs (252 atoms): 36 s each on one H100.", "HISS single point with a search for lower states in our DFT code, 4 runs (249 to 252 atoms): 53 to 61 s each on one H100.", "RPBE single point with a search for lower states in our DFT code, 4 runs (249 to 252 atoms): 134 to 223 s each on 16 vCPUs (AMD EPYC, AMD EPYC 9755, Intel Xeon).", "r²SCAN+rVV10 single point with a search for lower states in our DFT code, 4 runs (249 to 252 atoms): 170 to 374 s each on 16 vCPUs (Intel Xeon).", "r²SCAN displacements of hydrogen in our DFT code, 3 runs (252 atoms): 344 to 523 s each on 16 vCPUs (Intel Xeon)."]}